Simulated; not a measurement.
{"formula": "ZnSe", "space_group": "F-43m", "property": "the optical frequencies, with the atoms that move in each", "method": {"name": "lattice dynamics at Γ, starting from the crystal as relaxed in HSE06", "program": "our DFT code", "run_in": "HSE06", "as_run": ["Our DFT code calculated the vibrations at Γ by perturbation theory in HSE06, for the relaxed crystal."], "in_general": "The harmonic frequencies at the zone centre of the primitive cell are calculated in the ground state's own method and magnetic order, for a metal or an insulator. They leave out the longitudinal shift, anharmonicity and the rest of the zone, so they can't show that a crystal is stable. Against 15 or more crystals' measurements, r²SCAN's and HSE06's highest frequency was typically 2 or 3% off, more if soft. Our DFT code gives the force constants, or VASP the forces on displaced atoms, from which our own scripts take them. The scripts impose the crystal's symmetry and the acoustic sum rule, and find the modes."}, "notes": ["Our DFT code calculated the vibrations at Γ by perturbation theory in HSE06, for the relaxed crystal."], "values": {"lowest_optical_vibration_at_Γ_in_cm⁻¹": 202, "highest_vibration_at_Γ_without_the_longitudinal_shift_in_cm⁻¹": 202}, "structure": {"cell": {"a": 5.703}, "sites": [["Zn", "4a", 0, 0, 0], ["Se", "4c", 0.25, 0.25, 0.25]], "relaxed_in": "HSE06", "starting_structure": "a measured one from the Crystallography Open Database"}, "notes_on_the_results": {"notes": ["Optical vibrations at Γ in cm⁻¹: 202 (×3). Its kinetic energy is 55% Zn and 45% Se. In a polar crystal these are the transverse frequencies.", "Each element's frequency in cm⁻¹, if one of its atoms moved in every primitive cell, all in step, with the other atoms held, as a root mean square over sites and directions: Zn 150 and Se 136. The root mean square of all the frequencies at Γ, with the three acoustic ones as zero, is 143 cm⁻¹."]}, "run_times": {"this_calculation": ["Our DFT code, HSE06 DFPT Γ-point phonons with their ground state (2 atoms, 7×7×7 k-mesh): 37 s on 16 vCPUs (Intel Xeon)."]}}